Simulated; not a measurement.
{"formula": "NbWMo2", "space_group": "P4/mmm", "property": "plasma frequency and Fermi velocity", "method": {"name": "r²SCAN", "program": "The DFT code and BoltzTraP2 26.3.1", "known_error": "In our tests on 28 metals, its plasma frequencies missed the measured ones by 13% in the median and were mostly too high, most of all in the magnets Fe and FeSn, at 1.7 and 2.6 times the measured."}, "notes": ["BoltzTraP2 interpolated the bands from 1904 irreducible k-points. The sums over the Fermi surface are at 300 K, without spin–orbit coupling. The plasma frequency is Drude's, unscreened. All electrons are taken to have one mean free path λ, which isn't calculated. Correlations that make electrons heavier are left out."], "values": {"plasma_frequency_eV": 7.35, "rms_fermi_velocity_1e5_m_per_s": 8.74, "resistivity_times_mean_free_path_1e-16_ohm_m2": 8.48, "lowest_plasma_frequency_eV": 7.34, "highest_plasma_frequency_eV": 7.36, "resistivity_times_mean_free_path_along_best_axis_1e-16_ohm_m2": 8.44, "resistivity_times_mean_free_path_along_worst_axis_1e-16_ohm_m2": 8.56}, "structure": {"cell": {"a": 4.509, "c": 3.186}, "sites": [["Nb", "1a", 0, 0, 0], ["W", "1c", 0.5, 0.5, 0], ["Mo", "2e", 0, 0.5, 0.5]], "relaxed_in": "r²SCAN", "starting_structure": "a calculated one from the Open Quantum Materials Database"}, "ground_state": {"method": "r²SCAN", "program": "dft", "energy_above_hull_meV_per_atom": 9, "magnetic_order": "none"}, "notes_on_the_results": {"notes": ["The plasma frequency is 7.36 eV in the ab plane and 7.34 along c, with a root mean square of 7.35. On their own k-mesh, these sums have 0.44 states per eV and atom at the Fermi level.", "The resistivity times λ is 8.44 × 10⁻¹⁶ Ω m² in the ab plane and 8.56 along c, with a harmonic mean of 8.48.", "The remaining notes are on the crystal's structure and ground state.", "The crystal lies 9 meV per atom above another structure of this formula, one from OQMD in space group Fm-3m."]}, "run_times": {"this_property": ["r²SCAN single point with band energies, 6 runs (4 atoms, 648 k-points): from 7 s (bands at 294 k-points) to 23 s (bands at 320 k-points) on 4 vCPUs, summing to 76 s.", "r²SCAN single point with band energies (4 atoms, 648 k-points, bands at 1,904 k-points): 9 s on 16 vCPUs (AMD EPYC).", "BoltzTraP2, band interpolation and Boltzmann transport, 4 runs (4 atoms): from 9 s (7 bands, 117 irreducible k-points) to 40 s (8 bands, 1,904 irreducible k-points) on 4 vCPUs (AMD EPYC), summing to 73 s.", "Together these used 12 vCPU-minutes."]}}